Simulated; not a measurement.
{"formula": "NaSc3(H2PO3)6(HPO3)2", "space_group": "P-1", "property": "band gap", "method": {"name": "HSE06, without phonons or spin–orbit coupling, but for the values that name the coupling", "program": "dft"}, "notes": ["Coordinates of k are in the reciprocal axes of the conventional cell."], "structure": {"cell": {"a": 7.393, "b": 9.638, "c": 9.579, "alpha": 115.37, "beta": 100.85, "gamma": 101.48}, "sites": [["Na", "1a", 0, 0, 0], ["Sc", "1g", 0, 0.5, 0.5], ["Sc", "2i", 0.4956, 0.7638, 0.2209], ["H", "2i", 0.0318, 0.4435, 0.8795], ["H", "2i", 0.0533, 0.9244, 0.3976], ["H", "2i", 0.1433, 0.2018, 0.3391], ["H", "2i", 0.2387, 0.2881, -0.011], ["H", "2i", 0.2689, 0.7881, 0.9396], ["H", "2i", 0.4773, 0.4068, 0.3123], ["H", "2i", 0.5033, 0.8596, 0.8011], ["P", "2i", 0.2045, 0.4747, 0.8424], ["P", "2i", 0.215, 1.0047, 0.3749], ["P", "2i", 0.2989, 0.4205, 0.2503], ["P", "2i", 0.3192, 0.8775, 0.772], ["O", "2i", 0.1319, 0.0872, 0.2759], ["O", "2i", 0.1541, 0.4582, 0.6741], ["O", "2i", 0.1736, 0.4027, 0.3532], ["O", "2i", 0.1893, 0.7362, 0.6114], ["O", "2i", 0.2017, 0.2674, 0.0747], ["O", "2i", 0.2477, 0.8777, 0.918], ["O", "2i", 0.2875, 0.8795, 0.2636], ["O", "2i", 0.2979, 0.3501, 0.8541], ["O", "2i", 0.3307, 0.6488, 0.9702], ["O", "2i", 0.3328, 0.5715, 0.2355], ["O", "2i", 0.3369, 0.0425, 0.7882], ["O", "2i", 0.3563, 0.1347, 0.5355]], "relaxed_in": "r²SCAN", "starting_structure": "a calculated one from the Materials Project"}, "values": {"band_gap_eV": 7.24, "gap_type": "direct", "valence_top_at": "zone-boundary point k = (0.5, −0.5, 0.5)", "conduction_bottom_at": "zone-boundary point k = (0.5, −0.5, 0.5)", "least_direct_gap_eV": 7.24, "band_gap_with_spin_orbit_eV": 7.24}, "ground_state": {"method": "r²SCAN", "program": "dft", "energy_above_hull_meV_per_atom": 0, "band_gap_eV": 5.74, "magnetic_order": "none"}, "notes_on_the_results": {"notes": ["The valence bands are as high at a point near k = (0.25, 0.25, −0.35), to within 0.01 eV.", "Spin–orbit coupling doesn't change the gap in r²SCAN on this structure, and so is taken not to change HSE06's."], "on_the_method": {"known_error": "In our tests on 19 crystals other than halides to which it gave over 6 eV, HSE06 missed the measured gap, mostly an edge of absorption, by 0.65 eV on average, and was usually too narrow."}}, "run_times": {"this_property": ["HSE06 single point with band energies (50 atoms, 12 k-points, bands at 8 k-points): 98 s on 16 vCPUs (AMD EPYC).", "r²SCAN+SOC single point with band energies (50 atoms, 3×3×3 k-mesh, with a search for the band edges over many further k-points): 53 s on 16 vCPUs (AMD EPYC).", "Together these used 40 vCPU-minutes.", "Of these, the runs added for a study of the band edges with spin–orbit coupling (methods run: r²SCAN+SOC) used 14 vCPU-minutes.", "A calculation may also rest on runs that weren't added for it."]}}